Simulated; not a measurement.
{"formula": "Pd2AuBi", "space_group": "P4/mmm", "property": "optical response and colour of a metal", "method": {"name": "r²SCAN", "program": "dft", "known_error": "In our tests on 21 metals, its reflectance near 633 nm missed the measured one by 4 percentage points in the median, but by 19 to 28 in copper, TiN and AuAl₂, and in an earlier test by 38 in VN."}, "notes": ["The spectrum is that of independent particles, without local fields or spin–orbit coupling. The free electrons' damping isn't calculated, but taken as 0.1 eV. The transitions between bands are smeared by 0.1 eV, and their lifetimes, which would smooth peaks and dips, are left out.", "A reflectance is a flat surface's at normal incidence, and the colour is that of its mirror reflection in daylight. They and ε are means over polarisations. The film is free-standing and has that mean ε, and the sunlight is AM1.5G. The sphere is far smaller than the wavelength, and a value for a range is a mean over photon energy.", "r²SCAN puts the filled d bands of Au too high, so any transitions from them begin too low, in a true metal by some tenths of an eV.", "The lowest plasmon is taken as the first energy at which ε₁ rises through zero with an ε₂ under 2, or under 5 if that zero is sharp."], "caution": "The crystal's structure or ground state is in some doubt; see the notes after the results.", "values": {"unscreened_plasma_energy_of_free_electrons_eV": 5.29, "least_unscreened_plasma_energy_over_polarisations_eV": 5.14, "polarisation_of_plasmon_and_onset": "none, as they are those of the mean ε", "lowest_plasmon_eV": null, "interband_onset_eV": null, "reflectance_percent": {"450 nm": 59, "550 nm": 61, "633 nm": 61, "650 nm": 61}, "permittivity_at_633_nm": {"ε1": -5.4, "ε2": 25}, "interband_ε2": {"0.5 eV": 43, "0.75 eV": 32, "1 eV": 35, "1.25 eV": 35, "1.5 eV": 30, "2 eV": 24, "3 eV": 12, "5 eV": 6.8}, "plasmonic_quality_−ε1/ε2_at_633_nm": 0.22, "colour_CIELAB": {"L*": 82, "a*": -1, "b*": 2, "C*": 2}, "sunlight_absorbed_by_an_opaque_piece_percent": 36, "daylight_through_a_10_nm_film_percent": 19, "width_of_hyperbolic_range_eV": 0.0, "absorption_of_a_small_sphere_in_water_um2_per_um3": {"400 to 700 nm": 15, "700 to 1350 nm": 4.6}, "mean_interband_ε2_from_800_to_2500_nm": 34}, "structure": {"cell": {"a": 3.481, "c": 6.082}, "sites": [["Pd", "2g", 0, 0, 0.2386], ["Au", "1c", 0.5, 0.5, 0], ["Bi", "1d", 0.5, 0.5, 0.5]], "relaxed_in": "r²SCAN", "starting_structure": "a calculated one from the Alexandria database"}, "ground_state": {"method": "r²SCAN", "program": "dft", "energy_above_hull_meV_per_atom": 55, "magnetic_order": "none"}, "notes_on_the_results": {"notes": ["The free electrons' plasma energy is 5.29 eV (5.1 across c and 5.6 along c). The mean ε₁ first rises through zero at 10.49 eV, but with an ε₂ of 2.4 that is too damped to count as a plasmon. With such a loss a zero counts only if its width is under a fifth of its energy, and this one's width is more than that energy. The mean ε has no plasmon up to 24 eV.", "The mean ε₂ of the transitions between bands is already over 1 at 0.3 eV, the lowest energy that is looked at, so no onset is given.", "At 633 nm, by axis, ε is −8.5 + 28i across c and 0.62 + 19i along c. Depending on the polarisation, it reflects 65% across c and 52% along c, a contrast of 13 points.", "The absorption of a small sphere of it in water has no strong, clear peak between 0.5 and 5 eV, but rises to 74 μm² per μm³ by 5 eV. The sphere's plasmon needs ε₁ near −3.5 and a small ε₂.", "From 3.15 eV to 3.45 eV, ε₁ is negative for one polarisation and positive for another, and that is the widest of several such stretches. But to count as hyperbolic it has to be larger in size than ε₂ in both, and no such range is 0.05 eV wide. Within that stretch it comes nearest at 3.32 eV, where ε is −4.6 + 9.6i across c and 0.67 + 13i along c.", "The remaining notes are on the crystal's structure and ground state.", "Another structure of this formula, one from the Materials Project in space group Fm-3m, lies 30 meV per atom below the crystal."]}, "run_times": {"this_property": ["r²SCAN single point with independent-particle optics (4 atoms, 810 k-points, 405-point k-mesh for the optics, 69 bands, k·p interpolation between the k-points): 38 s on 4 vCPUs (Intel Xeon)."]}}